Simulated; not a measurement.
{"formula": "PuBi", "space_group": "Fm-3m", "property": "Bader charges", "method": {"name": "r²SCAN+rVV10, with Bader's analysis of the density", "program": "our DFT code", "known_error": "In our tests on over 100 crystals, our DFT code's and VASP's mean charges of an element differed by 0.01 e in the median, and by about 0.3 e at most, in perchlorates, where our DFT code's match a calculation with all the electrons."}, "notes": ["A Bader charge is not an oxidation state: in a salt it's usually smaller, and in an alloy it also counts how the atoms share the space.", "Our own script averages the atoms' charges, and gives any maximum of the density on a bond between two like atoms of a non-metal or metalloid to those atoms.", "Electrons between the atoms, as in an electride, count as an atom's unless the density has a maximum there.", "The values leave out spin–orbit coupling.", "The remaining notes are on the crystal's structure and ground state.", "A partly filled 5f shell has several states in r²SCAN, and a calculation can end in one that is up to 0.1 eV per atom above the lowest, with another gap and another ranking of the magnetic orders. In our tests, r²SCAN's volumes for metals with moments on plutonium ran from 6% too small to 10% too large.", "The ground state's moments on plutonium are the spins alone, without the orbital moments that spin–orbit coupling brings. The real moments on plutonium, and their order, may be quite different, and in many such metals they vanish.", "DFT can miss strong correlation in the 5f bands of plutonium, so the real states at the Fermi level may be quite different.", "r²SCAN+rVV10 can give a metal moments that are too large, or that the real one lacks, and can choose the wrong order."], "caution": "The crystal's structure or ground state is in some doubt; see the notes after the results.", "structure": {"cell": {"a": 6.451}, "sites": [["Pu", "4a", 0, 0, 0], ["Bi", "4b", 0.5, 0.5, 0.5]], "relaxed_in": "r²SCAN+rVV10", "starting_structure": "a calculated one from the Materials Project"}, "values": {"mean_charges_e": {"Pu": 1.41, "Bi": -1.41}, "mean_basin_volumes_Å3": {"Pu": 24.9, "Bi": 42.3}}, "ground_state": {"method": "r²SCAN+rVV10", "program": "our DFT code", "energy_above_hull_meV_per_atom": 0, "magnetic_order": "antiferromagnetic"}, "notes_on_the_results": {"notes": ["The remaining notes are on the crystal's structure and ground state.", "In its magnetic order, a distortion strains the crystal by up to 0.3%, which is averaged out in the structure that is given.", "Spin–orbit coupling takes the ground state's density of states at the Fermi level from 0.50 to 0.00 per eV per atom. So large a change may come from a sharp peak, and is then unreliable."]}, "run_times": {"this_property": ["Our DFT code, r²SCAN+rVV10 single point with Bader charges (8 atoms, 392 k-points, spin-polarised): 37 s on 16 vCPUs (AMD EPYC)."]}}